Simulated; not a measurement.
{"material": "Cd(0001) on TiSi-ended Ti₅Si₃(0001) (Mn₅Si₃ structure)", "family": "metal films on silicides and a germanide", "design": {"metal": "Cd(0001)", "substrate": "Ti5Si3(0001):TiSi"}, "interface": "Cd(0001) on TiSi-ended Ti₅Si₃(0001) (Mn₅Si₃ structure)", "metal_structure": "hcp", "model": "A clean film on a clean face, at 0 K. It is strained to a common cell with at least six of its atoms to a layer, and never to a smaller one or a multiple of that, even where the two lattices match, so it usually meets the face at many different sites. The work of adhesion is the work to part them, or twice the metal's surface energy if that is less. The contact angle follows from it by the Young–Dupré equation.", "method": "r²SCAN+rVV10 with PAW at 450 eV, in the DFT code. The learned potential PET-MAD searched for the face's reconstruction and the film's placing, and DFT relaxed the lowest that it found, with the ceramic's lower half held and the film's outer layers rigid. There is no dipole correction. Each material's crystal and surface energy, and an insulator's band edges, were calculated once beforehand, and aren't among this design's timed runs.", "check_against_measurements": {"summary": "No measurement of wetting was found for these crystals, so the values are unchecked. On insulating oxides and halides, the same method's changes were 0.73 J/m² off, against 0.84 for predicting none.", "properties": {}}, "known_limit": "The work to part is the strained film's, while the metal's surface energy is the unstrained one. The contact angle, the cap on the work of adhesion and any interface energy therefore mix the two, and may be biased where the strain changes the film's area by over 5%, as it does in this cell. The size of that bias wasn't calculated.", "warnings": ["This face's ending names its highest atoms, or an ionic crystal's highest cation, which needn't make up its whole outer plane."], "caution": "Some of these results are doubtful; see the notes after them.", "work_of_adhesion_J_per_m2": 0.92, "work_to_part_J_per_m2": 1.76, "work_to_part_before_sides_relax_J_per_m2": 2.22, "work_to_part_by_PET_MAD_J_per_m2": 1.54, "given_back_as_sides_relax_J_per_m2": {"film": 0.39, "ceramic": 0.07}, "contact_angle_degrees": 0, "metal_surface_energy_J_per_m2": 0.46, "ceramic_surface_energy_mean_of_both_faces_J_per_m2": 2.35, "first_layer_above_highest_ceramic_atom_angstrom": 2.65, "first_layer_to_nearest_ceramic_atom": {"Cd–Ti": {"least_angstrom": 2.9, "mean_angstrom": 3.25, "film_atoms": 7, "film_atoms_near_the_least": 5, "near_means_within_angstrom": 0.35}, "Cd–Si": {"least_angstrom": 2.81, "mean_angstrom": 3.19, "film_atoms": 7, "film_atoms_near_the_least": 5, "near_means_within_angstrom": 0.35}}, "in_the_top_angstrom_of_a_cell_of_the_bare_face": "3 Si and 3 Ti", "area_angstrom2": 47.8, "film_principal_strains": [-0.0539, -0.0539], "angle_as_laid_between_film_shortest_in_plane_bond_and_face_shortest_repeat_degrees": 19.1, "k_mesh": [4, 4, 1], "crystals": ["Ti₅Si₃ is indexed in P63/mcm, with a = 7.432 Å, c = 5.100 Å, as DFT relaxed it. It started from the Crystallography Open Database's entry 1541130, which PET-MAD relaxed first."], "structure_relaxed_by_PET_MAD": {"cell_angstrom": [[-3.716, -6.436, 0.0], [7.432, 0.0, 0.0], [0.0, 0.0, 31.822]], "elements": ["Ti", "Ti", "Ti", "Si", "Si", "Si", "Ti", "Ti", "Ti", "Ti", "Ti", "Si", "Si", "Si", "Ti", "Ti", "Ti", "Ti", "Ti", "Si", "Si", "Si", "Ti", "Ti", "Ti", "Ti", "Ti", "Si", "Si", "Si", "Ti", "Ti", "Cd", "Cd", "Cd", "Cd", "Cd", "Cd", "Cd", "Cd", "Cd", "Cd", "Cd", "Cd", "Cd", "Cd", "Cd", "Cd", "Cd", "Cd", "Cd", "Cd", "Cd", "Cd", "Cd", "Cd", "Cd", "Cd", "Cd", "Cd"], "positions_angstrom": [[1.839, -0.005, 14.396], [2.811, -4.864, 14.377], [-0.895, -1.554, 14.352], [4.517, 0.006, 14.328], [1.472, -2.529, 14.339], [-2.242, -3.904, 14.342], [3.725, -2.144, 13.259], [0.01, -4.284, 13.264], [5.589, 0.002, 11.864], [0.926, -1.594, 11.874], [-2.791, -4.841, 11.877], [2.932, 0.002, 11.909], [2.255, -3.898, 11.9], [-1.46, -2.536, 11.892], [0.002, -4.292, 10.601], [3.716, -2.143, 10.599], [1.857, 0.0, 9.332], [2.787, -4.828, 9.332], [-0.929, -1.608, 9.332], [4.517, 0.0, 9.332], [1.457, -2.524, 9.332], [-2.259, -3.912, 9.332], [3.716, -2.145, 8.001], [0.001, -4.291, 8.001], [5.557, 0.0, 6.938], [0.937, -1.623, 6.937], [-2.778, -4.812, 6.937], [-0.793, -6.436, 6.653], [2.255, -3.905, 6.653], [-1.462, -2.532, 6.656], [-0.001, -4.29, 5.5], [3.716, -2.145, 5.5], [6.699, -6.499, 18.012], [1.987, -6.49, 16.927], [4.426, -7.978, 16.9], [-1.37, -10.158, 18.152], [0.082, -8.607, 16.169], [3.681, -10.692, 16.21], [4.562, -4.961, 16.925], [4.011, -6.667, 19.614], [6.618, -5.833, 20.886], [1.299, -7.703, 19.662], [3.362, -9.749, 19.215], [-1.545, -8.604, 20.759], [0.857, -10.326, 20.585], [1.91, -5.066, 20.836], [5.61, -7.094, 23.536], [0.833, -6.174, 23.536], [2.956, -8.013, 23.536], [-2.352, -9.852, 23.536], [0.302, -8.933, 23.536], [2.425, -10.772, 23.536], [3.487, -5.255, 23.536], [4.018, -6.787, 26.322], [6.672, -5.868, 26.322], [1.364, -7.707, 26.322], [3.487, -9.546, 26.322], [-1.291, -8.626, 26.322], [0.833, -10.465, 26.322], [1.894, -4.948, 26.322]]}, "structure_relaxed_by_DFT": {"cell_angstrom": [[-3.716, -6.436, 0.0], [7.432, 0.0, 0.0], [0.0, 0.0, 31.822]], "elements": ["Ti", "Ti", "Ti", "Si", "Si", "Si", "Ti", "Ti", "Ti", "Ti", "Ti", "Si", "Si", "Si", "Ti", "Ti", "Ti", "Ti", "Ti", "Si", "Si", "Si", "Ti", "Ti", "Ti", "Ti", "Ti", "Si", "Si", "Si", "Ti", "Ti", "Cd", "Cd", "Cd", "Cd", "Cd", "Cd", "Cd", "Cd", "Cd", "Cd", "Cd", "Cd", "Cd", "Cd", "Cd", "Cd", "Cd", "Cd", "Cd", "Cd", "Cd", "Cd", "Cd", "Cd", "Cd", "Cd", "Cd", "Cd"], "positions_angstrom": [[1.849, -0.013, 14.364], [2.788, -4.858, 14.346], [-0.913, -1.575, 14.332], [4.507, 0.001, 14.305], [1.465, -2.538, 14.325], [-2.251, -3.912, 14.35], [3.721, -2.153, 13.25], [-0.003, -4.287, 13.255], [5.589, -0.0, 11.845], [0.925, -1.598, 11.857], [-2.793, -4.84, 11.866], [2.935, -0.001, 11.902], [2.249, -3.898, 11.895], [-1.464, -2.54, 11.884], [0.0, -4.293, 10.597], [3.715, -2.146, 10.596], [1.857, 0.0, 9.332], [2.787, -4.828, 9.332], [-0.929, -1.608, 9.332], [4.517, 0.0, 9.332], [1.457, -2.524, 9.332], [-2.259, -3.912, 9.332], [3.716, -2.145, 8.001], [0.001, -4.291, 8.001], [5.557, 0.0, 6.938], [0.937, -1.623, 6.937], [-2.778, -4.812, 6.937], [-0.793, -6.436, 6.653], [2.255, -3.905, 6.653], [-1.462, -2.532, 6.656], [-0.001, -4.29, 5.5], [3.716, -2.145, 5.5], [6.674, -6.526, 17.998], [1.956, -6.523, 16.879], [4.416, -8.021, 16.86], [-1.36, -10.196, 18.148], [0.063, -8.643, 16.148], [3.637, -10.72, 16.2], [4.499, -5.073, 16.847], [4.028, -6.622, 19.577], [6.636, -5.8, 20.847], [1.318, -7.651, 19.659], [3.403, -9.691, 19.238], [-1.533, -8.572, 20.723], [0.884, -10.277, 20.596], [1.947, -5.042, 20.85], [5.605, -7.1, 23.487], [0.827, -6.18, 23.487], [2.951, -8.019, 23.487], [-2.358, -9.858, 23.487], [0.296, -8.939, 23.487], [2.42, -10.778, 23.487], [3.481, -5.261, 23.487], [4.012, -6.793, 26.272], [6.666, -5.874, 26.272], [1.358, -7.713, 26.272], [3.481, -9.552, 26.272], [-1.296, -8.632, 26.272], [0.827, -10.471, 26.272], [1.889, -4.954, 26.272]]}, "work_of_adhesion_is_capped": "The calculated work to part is larger than the metal's own work of cohesion, so the work of adhesion is the latter. The work to part is the interface's, and a margin of under about 0.1 J/m² doesn't settle which would break first.", "notes_on_the_results": {"warnings": ["The first layer's atoms have moved sideways against one another by 0.6 Å in rms, so that layer has turned or rearranged under the rest of the film, and the results are for that structure. In PET-MAD this placing takes 1.54 J/m² to part, against a median of 1.42 for all 16.", "In every placing that PET-MAD tried, some atom left its layer, so this interface is not abrupt."]}, "run_times": ["search of a film's placings with PET-MAD (60 atoms): 102 s on 16 vCPUs (AMD EPYC).", "r²SCAN+rVV10 relaxation of a slab, 6 runs (28 to 60 atoms): 35 to 620 s each on 16 vCPUs (AMD EPYC, Intel Xeon)."]}